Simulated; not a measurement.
{"formula": "CsMnSbCl6", "space_group": "P312", "property": "magnetocrystalline anisotropy and orbital moments", "method": {"name": "r²SCAN with spin–orbit coupling, in the projected form, by second variation", "program": "dft", "known_error": "On insulators with first-row d³ or high-spin d⁵ ions in our tests, it missed the measured anisotropy by up to 0.35 meV per magnetic atom. On eight of those in the DFT code, second variation missed by up to 0.13 meV, which was half of that crystal's measured value, and gave the wrong sign for one with a tiny anisotropy. r²SCAN has no unique form for spins that can tilt. On 60 random magnets with small cells, in the DFT code but with older PAW data and coarser k-meshes, the spin–orbit part in its multicollinear form, which we trust less, differed from the projected form's by a median of 21%, and had the other sign for 6. In the projected form, second variation came within 10% of self-consistent runs for 56 of the 58 of those that had both."}, "notes": ["These values belong to the calculated collinear order, which may well not be the real one, and another order would have others.", "The anisotropy is for 0 K, and includes the dipolar energy. We haven't tested the orbital moments against measurements.", "The remaining notes are on the crystal's structure and ground state.", "In our tests on five chlorides and bromides, the gap in r²SCAN with a U was up to 1.5 eV too narrow.", "With spin–orbit coupling a gap in r²SCAN+U+rVV10 is usually too narrow, so it needn't be nearer the real one than the gap without.", "r²SCAN+U+rVV10 can choose the wrong magnetic order, or give one to a crystal that really has none."], "caution": "Some of these results are doubtful; see the notes after them.", "values": {"anisotropy_constant_MJ_per_m3": 0.0072, "anisotropy_energy_meV_per_magnetic_atom": 0.014, "easy_axis": "c", "direction_is_clear_of_the_known_error": false, "spin_magnetisation_T": 0.19, "orbital_moments_μB": {"spins along c": {"Mn": 0.005}, "spins along [1 −1 0]": {"Mn": 0.005}}}, "structure": {"cell": {"a": 6.751, "c": 7.649}, "sites": [["Cs", "1a", 0, 0, 0], ["Mn", "1d", "1/3", "2/3", 0.5], ["Sb", "1f", "2/3", "1/3", 0.5], ["Cl", "6l", 0.0131, 0.3785, 0.6952]], "relaxed_in": "r²SCAN+U+rVV10 (U = 1.7 eV on Mn)", "starting_structure": "a calculated one from the Alexandria database"}, "ground_state": {"method": "r²SCAN+U+rVV10", "program": "dft", "energy_above_hull_meV_per_atom": 59, "magnetic_order": "ferromagnetic", "kind_of_order_is_decided_in_this_method": false}, "notes_on_the_results": {"notes": ["Spin–orbit coupling is added to the collinear state by second variation. In r²SCAN the spin moments within atomic spheres are Mn 4.46, Cl 0.03 μB. This calculation leaves out the U, so its moments and gap differ from the ground state's. Without spin–orbit coupling, and on a rough k-mesh, the gap is about 3.6 eV.", "The easy axis comes out as c. Spins at right angles to it, along [1 −1 0], cost 0.0136 meV per magnetic atom more, so K = 0.0072 MJ/m³, to within about 0.0002 from the k-points and their smearing. K is less than semilocal functionals usually miss by in an insulator, so which direction is easier isn't settled.", "In meV per magnetic atom, the energy along [1 −1 0] less that along c is made of +0.0210 from spin–orbit coupling in second variation and −0.0074 from the dipolar fields between the atoms (without a sample's shape). Half the change in each element's spin–orbit energy is Cs −0.0002, Mn +0.0131, Sb +0.0098, Cl −0.0009. That splits what two elements cause together equally between them, and would add up to the first part if second order were exact.", "Orbital moments are means over a site's atoms, projected on orthogonalised (Löwdin) atomic orbitals, in second variation, and positive where parallel to the atom's spin.", "The anisotropy field 2|K|/M would be 0.094 T and the hardness 0.49, but no field, magnetic hardness or energy product is given as a value, since K's sign isn't settled.", "The dipolar part is summed over the spin density of the run without spin–orbit coupling. It leaves out each atom's field on itself, taking an atom to be all the points that lie nearest to it. With touching spheres as the atoms, it would be −0.0079 meV per magnetic atom, in place of −0.0074.", "In its projected form, r²SCAN sees the spin density only along the direction that is being tested, so a tilt of the spins away from that direction has no exchange field.", "The finest k-mesh has 384 points, with a smearing of 0.05 eV. The directions are compared by their free energies at that smearing. The PAW data and the cutoff, of 528 eV, are the defaults of the DFT code.", "The remaining notes are on the crystal's structure and ground state.", "The magnetic order is undecided, since the lowest states are too close to rank with confidence.", "The gap depends on the order: in r²SCAN+U+rVV10 and on the same k-points, another state, with opposed spins and no net moment, has a gap that is 0.06 eV wider."]}, "run_times": {"this_property": ["r²SCAN single point (9 atoms, 48 k-points, spin-polarised): 14 s on 4 vCPUs (Intel Xeon).", "NumPy and SciPy, dipolar sum over the spin density: 10 s on 4 vCPUs (Intel Xeon).", "r²SCAN single point with force-theorem magnetic anisotropy, continued from the converged state (9 atoms, 48 k-points, 384-point k-mesh for the non-self-consistent bands, spin-polarised): 89 s on 4 vCPUs (Intel Xeon).", "Together these used 7.5 vCPU-minutes."]}}